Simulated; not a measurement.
{"formula": "Na3CuCl6", "space_group": "R-3m", "property": "magnetic ground state among collinear orders", "method": {"name": "r²SCAN+rVV10", "program": "dft", "known_error": "On insulators without a U in our tests, it told rightly whether a magnet has a net moment or is an antiferromagnet in 124 of 135, missed measured ordered moments by 0.4 μB on average, and gave an order to 9 of 22 that really have none. Its competing phases and elements may have used any of our builds. Put on one zero, their energies agreed within 0.13 meV per atom in nine of ten, but about one magnetic run in fifty ended in another state."}, "notes": ["The moments are spins alone, and a site's is that within a sphere whose radius is about 0.4 of its atom's shortest bond.", "Without a U, the gap in r²SCAN+rVV10 of a compound with moments on an open d shell can be several times too narrow."], "caution": "Some of these results are doubtful; see the notes after them.", "values": {"magnetic_order": "antiferromagnetic", "kind_of_order_is_decided_in_this_method": true, "net_moment_μB_per_formula_unit": 0.0, "site_moments_μB": {"Cu": [0.76, -0.76], "Cl": [0.14, -0.14]}, "list_of_orders": [{"order": "the ground state's order (spins opposed in 1/3 of the Cu–Cu pairs at 6.76 Å)", "energy_meV_per_magnetic_atom": -82}, {"order": "spins opposed in 2/3 of the Cu–Cu pairs at 6.76 Å", "energy_meV_per_magnetic_atom": -82}, {"order": "parallel spins", "energy_meV_per_magnetic_atom": 0}, {"order": "spins opposed in all of the Cu–Cu pairs at 6.76 Å", "energy_meV_per_magnetic_atom": 0.1}]}, "structure": {"cell": {"a": 10.972, "c": 7.12}, "sites": [["Na", "9d", 0.5, 0, 0.5], ["Cu", "3a", 0, 0, 0], ["Cl", "18h", 0.1026, 0.8974, 0.1876]], "relaxed_in": "r²SCAN+rVV10", "starting_structure": "a calculated one from the Alexandria database"}, "ground_state": {"method": "r²SCAN+rVV10", "program": "dft", "energy_above_hull_meV_per_atom": 82}, "notes_on_the_results": {"notes": ["By their coarse meshes of k-points, the list's energies can be several meV off.", "Spins are opposed in 1/3 of the Cu–Cu pairs at 6.76 Å and in all at 7.12 Å. The spins form alternating (101) layers, 5.7 Å apart. With its spins parallel, the net moment is 2.00 μB per formula unit, which counts the spin outside the spheres too.", "This is the lowest state found from nine collinear starts. The list's distances and energies, per Cu, are from rougher runs with fewer k-points, on one structure close to the final one. With the two compared states relaxed and with the full k-points, this state lies 68 meV per Cu below parallel spins.", "By our own fit to the orders' energies, the couplings compete. So a non-collinear order, which this search leaves out, is likely to be lower.", "In its magnetic order, a distortion strains the crystal by up to 0.7% and shifts atoms by up to 0.03 Å, which is averaged out in the structure that is given."]}}